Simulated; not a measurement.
{"formula": "Cs3Br3F", "space_group": "C2/m", "property": "relaxed structure and formation energy", "method": {"name": "r²SCAN+rVV10", "program": "dft"}, "notes": ["The hull is built from a list of measured and predicted phases of these elements, in the same method. Most of those were relaxed by a learned potential and then loosely by DFT, which in a few left the potential's cell as it was.", "A label such as Cs1 counts that element's sites, in the structure's order.", "The formation energy is relative to bcc Cs, solid Br₂ and F₂ molecules.", "Our list of phases has no other structure of this formula, so none was compared.", "The gap of a halide in r²SCAN+rVV10 is typically 25 to 35% too narrow, by our tests."], "structure": {"cell": {"a": 9.572, "b": 14.387, "c": 8.375, "beta": 106.44}, "sites": [["Cs", "4i", 0.1524, 0, 0.3239], ["Cs", "8j", 0.2396, 0.176, 0.7484], ["Br", "4g", 0, 0.1697, 0], ["Br", "4h", 0, 0.3544, 0.5], ["Br", "4i", 0.4767, 0, 0.1316], ["F", "4i", 0.1383, 0, 0.6571]], "relaxed_in": "r²SCAN+rVV10", "before_relaxation": {"source": "a calculated one from the Alexandria database", "space_group": "C2/m", "cell": {"a": 9.96, "b": 14.73, "c": 8.564, "beta": 104.15}, "sites": [["Cs", "4i", 0.1386, 0, 0.3139], ["Cs", "8j", 0.2407, 0.1742, 0.751], ["Br", "4g", 0, 0.1748, 0], ["Br", "4h", 0, 0.351, 0.5], ["Br", "4i", 0.4831, 0, 0.1343], ["F", "4i", 0.1399, 0, 0.6496]]}}, "values": {"formation_energy_eV_per_atom": -1.933, "energy_above_hull_meV_per_atom": 101, "cohesive_energy_eV_per_atom": 3.03, "band_gap_eV": 1.53, "gap_is_direct": false, "least_direct_gap_eV": 1.59, "density_g_per_cm3": 3.95, "volume_Å3_per_atom": 39.51, "magnetic_order": "none", "dimensions_of_bonding": 3, "is_polar": false, "nearest_neighbours_Å": {"Br–Br": 2.37, "Cs–F": 2.74, "Cs–Br": 3.53}, "neighbours": {"Cs1": "2 F at 2.83 Å (68° apart) and 5 Br (2 at 3.63, 2 at 3.85 and 1 at 3.88 Å)", "Cs2": "1 F at 2.74 Å and 5 Br at 3.53 to 3.70 Å [1 more Br at 4.21 Å]", "Br1": "6 Cs (2 at 3.53, 2 at 3.55 and 2 at 3.63 Å)", "Br2": "6 Cs (2 at 3.67, 2 at 3.70 and 2 at 3.85 Å)", "Br3": "1 Br at 2.37 Å and 3 Cs (2 at 3.64 and 1 at 3.88 Å)", "F": "4 Cs (2 at 2.74 and 2 at 2.83 Å)"}, "lowest_mixture_of_other_formulas": [{"formula": "CsBr", "space_group": "Pm-3m", "share_of_atoms": 0.571, "formation_energy_eV_per_atom": -2.06, "structure_is_from": "the Materials Project"}, {"formula": "CsBrF", "space_group": "I4/mmm", "share_of_atoms": 0.429, "formation_energy_eV_per_atom": -2.002, "structure_is_from": "the Materials Project"}], "energy_above_that_mixture_meV_per_atom": 101}, "notes_on_the_results": {"notes": ["DFT reaches this structure both by itself and after a learned potential has taken the relaxation's first steps. No distortion of lower symmetry was looked for, except any that an order of spins or orbitals brings, so the crystal may be unstable against one.", "No moments survive from a start with parallel spins.", "The band gap is indirect, from the zone-boundary point k = (0, 1, 0) to the zone-boundary point k = (0, 1, 0.5). The least direct gap lies at the zone-boundary point k = (0, 1, 0). Here k is in the reciprocal axes of the conventional cell."], "on_the_method": {"known_error": "On compounds with a large volume per atom in our tests, it missed measured formation enthalpies by 0.06 eV per atom and volumes by 1.7% on average. Its competing phases and elements may have used any of our builds. Put on one zero, their energies agreed within 0.13 meV per atom in nine of ten, but about one magnetic run in fifty ended in another state."}}, "run_times": {"relaxation_and_ground_state": ["The learned potential PET-MAD, first guess at the structure, which DFT may not use (14 atoms): 14 s on 4 vCPUs (AMD EPYC).", "r²SCAN+rVV10 single point (14 atoms, 3×3×3 k-mesh, spin-polarised): 11 s on 16 vCPUs (Intel Xeon).", "r²SCAN+rVV10 single point (14 atoms, 16 k-points, spin-polarised): 33 s on 4 vCPUs (Intel Xeon).", "r²SCAN+rVV10 relaxation, 4 runs (14 atoms): from 10 s (3×3×3 k-mesh, 9 steps) to 13 s (80 k-points, 2 steps) on 16 vCPUs, summing to 44 s.", "r²SCAN+rVV10 single point with band energies, 2 runs (14 atoms, 3×3×3 k-mesh): 10 s (bands at 25 k-points) and 12 s (bands at 49 k-points) on 16 vCPUs (Intel Xeon).", "Together these used 24 vCPU-minutes."]}}